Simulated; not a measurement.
{"material": "amorphous Hf₀.₉P₀.₁O₂.₀₅ on 3C-SiC", "family": "amorphous insulators on silicon, germanium and other cubic channels", "design": {"channel": "3C-SiC", "host": "Hf", "guest": "P", "share": 0.1, "nitrogen": 0}, "what": "one periodic stack of amorphous Hf₀.₉P₀.₁O₂.₀₅ and 3C-SiC(001), with two interfaces", "formula": "Hf23C60O71P2Si70", "method": "A stack is periodic, with two abrupt interfaces on 3C-SiC(001), and has no native oxide, interlayer, hydrogen or fixed charge. Both of the channel's faces end in Si. The insulator has just enough extra anions to take the electrons of the faces' cut bonds. The insulator was melted and quenched between the faces by the learned potential PET-MAD, with every mass set to 25 u, under restraints that keep the channel whole, its back bonds free of anions, the anions apart and the film unpolarised. Then r²SCAN relaxed it for up to about eight steps at one k-point, with the channel's inner planes held, and lined up the two sides by the potentials at their atoms. The insulator's edges are medians over 6 cells of the glass alone, which PET-MAD quenched and r²SCAN relaxed. They are from PBE0 with 1/ε∞ of exact exchange, in one snapshot of PET-MAD's zero-point and 300 K vibrations. The channel's edges are HSE06's at r²SCAN's lattice, with the valence edge raised as spin–orbit coupling raises r²SCAN's. The code is our DFT code, but for the channel's lattice and spin–orbit shift and the glass's ε∞, which are VASP's.", "check_against_measurements": {"summary": "This method failed its check, against internal photoemission from one group on 12 channels and photoemission from seven groups on silicon. Between channels, a change in the insulator's conduction edge over the channel's valence edge was 0.68 eV off (root mean square), where 0.5 was allowed and predicting no change gives 0.70. A change of insulator was 0.69 eV off for electrons, against 0.64, and 0.87 for holes, against 0.92. Without silica, both were about twice as far off as predicting no change. Against internal photoemission, the conduction edges of insulators other than silica lay 0.5 eV too low on silicon, on average, and 0.5 eV too high on germanium. Barriers for holes were 0.7 eV too high on average, and Al₂O₃'s and HfO₂'s on silicon 0.9 to 2.3 eV too high. Nine of the alloy channels weren't compared, SiGe among them. The channel's gap, which the barrier for electrons subtracts, is unchecked, as are the density, the permittivity and the bonds.", "properties": {}}, "caveats": ["The potential feels no long-range field, and it sets where the ions near the interface end up, and so the interface's dipole. Melting eight pairs again in r²SCAN moved their mean barriers by up to 0.7 eV, and the standard errors leave that out.", "A stack has a gap if r²SCAN gives it over 0.3 eV at its one k-point. The others are averaged in, and the mean is unsound if they are the majority.", "By our own rule, a cell is partly crystallised if its cations' strongest Bragg peak is over half a perfect crystal's. Glassy ones have 0.15 to 0.4 of it, and some lie between.", "The hybrid's gaps of these glasses can miss those of real films by about 2 eV either way. Silica's is 9.9 eV against a measured 8.9 (Afanas'ev and Stesmans, 2000)."], "this_stack": {"electron_barrier_ev": 2.818, "hole_barrier_ev": 1.359, "r2scan_gap_at_one_k_point_ev": 2.671}, "mean_of_all_stacks": {"electron_barrier_ev": 2.408, "hole_barrier_ev": 1.769, "percent_with_a_gap": 100.0}, "partly_crystallised": false, "strongest_bragg_peak_of_the_cations": 0.42, "mean_atom_of_the_channel_faces": {"bonds_to_insulator_anions": 2.05, "bonds_to_insulator_cations": 0.0, "bonds_along_the_face": 0.0, "share_with_under_four_bonds": 0.0}, "largest_force_left_ev_angstrom": 0.039, "quench_ps": 14.1, "structure_from_learned_potential": {"lattice_angstrom": [[8.708, 4.354, 0.0], [-4.354, 8.708, 0.0], [0.0, 0.0, 30.548]], "sites_fractional": [["Si", 0.9999, 0.9992, 0.4273], ["Si", 0.2905, 0.0976, 0.4247], ["Si", 0.211, 0.4008, 0.4226], ["Si", 0.49, 0.4956, 0.4227], ["Si", 0.4198, 0.8065, 0.4249], ["Si", 0.7057, 0.9038, 0.4268], ["Si", 0.5729, 0.1935, 0.4227], ["Si", 0.9159, 0.3139, 0.4366], ["Si", 0.772, 0.5951, 0.4315], ["Si", 0.1379, 0.6976, 0.4322], ["C", 0.2498, 0.2478, 0.3893], ["C", 0.3519, 0.9497, 0.3909], ["C", 0.4515, 0.6521, 0.3901], ["C", 0.5411, 0.3479, 0.3885], ["C", 0.6462, 0.0482, 0.3913], ["C", 0.7488, 0.748, 0.3935], ["C", 0.8485, 0.4517, 0.3966], ["C", 0.9467, 0.1551, 0.3958], ["C", 0.0551, 0.8424, 0.396], ["C", 0.157, 0.5542, 0.3915], ["Si", 0.0954, 0.2007, 0.3566], ["Si", 0.2001, 0.8975, 0.3566], ["Si", 0.3018, 0.6023, 0.3547], ["Si", 0.3963, 0.2984, 0.3537], ["Si", 0.4997, 0.9992, 0.3549], ["Si", 0.6027, 0.7004, 0.3555], ["Si", 0.7008, 0.3983, 0.3572], ["Si", 0.7995, 0.103, 0.3576], ["Si", 0.9021, 0.7957, 0.3582], ["Si", 0.9986, 0.5027, 0.3581], ["C", 0.15, 0.05, 0.3207], ["C", 0.45, 0.15, 0.3207], ["C", 0.35, 0.45, 0.3207], ["C", 0.65, 0.55, 0.3207], ["C", 0.55, 0.85, 0.3207], ["C", 0.85, 0.95, 0.3207], ["C", 0.75, 0.25, 0.3207], ["C", 0.05, 0.35, 0.3207], ["C", 0.95, 0.65, 0.3207], ["C", 0.25, 0.75, 0.3207], ["Si", 0.0, 0.0, 0.2851], ["Si", 0.3, 0.1, 0.2851], ["Si", 0.2, 0.4, 0.2851], ["Si", 0.5, 0.5, 0.2851], ["Si", 0.4, 0.8, 0.2851], ["Si", 0.7, 0.9, 0.2851], ["Si", 0.6, 0.2, 0.2851], ["Si", 0.9, 0.3, 0.2851], ["Si", 0.8, 0.6, 0.2851], ["Si", 0.1, 0.7, 0.2851], ["C", 0.25, 0.25, 0.2494], ["C", 0.35, 0.95, 0.2494], ["C", 0.45, 0.65, 0.2494], ["C", 0.55, 0.35, 0.2494], ["C", 0.65, 0.05, 0.2494], ["C", 0.75, 0.75, 0.2494], ["C", 0.85, 0.45, 0.2494], ["C", 0.95, 0.15, 0.2494], ["C", 0.05, 0.85, 0.2494], ["C", 0.15, 0.55, 0.2494], ["Si", 0.1, 0.2, 0.2138], ["Si", 0.2, 0.9, 0.2138], ["Si", 0.3, 0.6, 0.2138], ["Si", 0.4, 0.3, 0.2138], ["Si", 0.5, 1.0, 0.2138], ["Si", 0.6, 0.7, 0.2138], ["Si", 0.7, 0.4, 0.2138], ["Si", 0.8, 0.1, 0.2138], ["Si", 0.9, 0.8, 0.2138], ["Si", 1.0, 0.5, 0.2138], ["C", 0.15, 0.05, 0.1782], ["C", 0.45, 0.15, 0.1782], ["C", 0.35, 0.45, 0.1782], ["C", 0.65, 0.55, 0.1782], ["C", 0.55, 0.85, 0.1782], ["C", 0.85, 0.95, 0.1782], ["C", 0.75, 0.25, 0.1782], ["C", 0.05, 0.35, 0.1782], ["C", 0.95, 0.65, 0.1782], ["C", 0.25, 0.75, 0.1782], ["Si", 0.0, 0.0, 0.1425], ["Si", 0.3, 0.1, 0.1425], ["Si", 0.2, 0.4, 0.1425], ["Si", 0.5, 0.5, 0.1425], ["Si", 0.4, 0.8, 0.1425], ["Si", 0.7, 0.9, 0.1425], ["Si", 0.6, 0.2, 0.1425], ["Si", 0.9, 0.3, 0.1425], ["Si", 0.8, 0.6, 0.1425], ["Si", 0.1, 0.7, 0.1425], ["C", 0.25, 0.25, 0.1069], ["C", 0.35, 0.95, 0.1069], ["C", 0.45, 0.65, 0.1069], ["C", 0.55, 0.35, 0.1069], ["C", 0.65, 0.05, 0.1069], ["C", 0.75, 0.75, 0.1069], ["C", 0.85, 0.45, 0.1069], ["C", 0.95, 0.15, 0.1069], ["C", 0.05, 0.85, 0.1069], ["C", 0.15, 0.55, 0.1069], ["Si", 0.0988, 0.1988, 0.0675], ["Si", 0.1977, 0.904, 0.0705], ["Si", 0.2996, 0.6007, 0.0741], ["Si", 0.3989, 0.298, 0.0687], ["Si", 0.4979, 0.0038, 0.0703], ["Si", 0.6002, 0.6996, 0.0746], ["Si", 0.6985, 0.3968, 0.0709], ["Si", 0.8024, 0.1017, 0.0698], ["Si", 0.9016, 0.8003, 0.0734], ["Si", 0.0001, 0.4978, 0.0723], ["C", 0.1438, 0.0475, 0.0281], ["C", 0.4456, 0.1489, 0.0277], ["C", 0.3477, 0.4566, 0.0382], ["C", 0.6484, 0.5544, 0.0388], ["C", 0.5509, 0.8451, 0.0397], ["C", 0.8558, 0.9447, 0.0361], ["C", 0.7485, 0.2511, 0.0308], ["C", 0.0483, 0.3547, 0.033], ["C", 0.9496, 0.651, 0.0387], ["C", 0.2513, 0.7489, 0.0395], ["Si", 0.9945, 0.9675, 0.9921], ["Si", 0.2961, 0.0712, 0.9883], ["Si", 0.2003, 0.4218, 0.0003], ["Si", 0.493, 0.5186, 0.0053], ["Si", 0.402, 0.7928, 0.0058], ["Si", 0.7013, 0.8908, 0.0079], ["Si", 0.6053, 0.18, 0.9922], ["Si", 0.8944, 0.3261, 0.9963], ["Si", 0.7984, 0.6042, 0.0065], ["Si", 0.1042, 0.6958, 0.0057], ["O", 0.6916, 0.9424, 0.8852], ["O", 0.613, 0.6045, 0.8964], ["Hf", 0.4616, 0.9209, 0.6536], ["O", 0.9224, 0.2391, 0.9532], ["O", 0.256, 0.7203, 0.7669], ["Hf", 0.9256, 0.5189, 0.5259], ["O", 0.4497, 0.6575, 0.978], ["O", 0.5141, 0.2874, 0.5565], ["O", 0.8516, 0.1102, 0.8462], ["Hf", 0.6667, 0.18, 0.7147], ["O", 0.5667, 0.693, 0.7373], ["O", 0.0976, 0.4155, 0.8974], ["O", 0.7742, 0.6234, 0.689], ["O", 0.0671, 0.0662, 0.59], ["O", 0.9134, 0.9882, 0.9453], ["O", 0.0636, 0.8229, 0.9754], ["Hf", 0.5866, 0.9129, 0.548], ["O", 0.8409, 0.478, 0.9743], ["Hf", 0.6894, 0.263, 0.5196], ["O", 0.3194, 0.8812, 0.702], ["O", 0.5975, 0.9403, 0.7055], ["O", 0.1485, 0.0489, 0.4514], ["O", 0.7687, 0.3437, 0.8858], ["O", 0.9068, 0.2628, 0.7351], ["O", 0.0641, 0.3425, 0.5583], ["O", 0.955, 0.3972, 0.8145], ["O", 0.0641, 0.6212, 0.5607], ["O", 0.8541, 0.6314, 0.475], ["Hf", 0.9931, 0.2006, 0.8085], ["O", 0.7875, 0.2175, 0.5762], ["O", 0.1468, 0.5641, 0.9771], ["O", 0.2459, 0.0986, 0.9384], ["O", 0.3698, 0.4785, 0.7001], ["O", 0.3508, 0.4479, 0.4505], ["Hf", 0.197, 0.4684, 0.6664], ["O", 0.6983, 0.7566, 0.5639], ["O", 0.7827, 0.2583, 0.6562], ["O", 0.2837, 0.1199, 0.5489], ["Hf", 0.6725, 0.9909, 0.8173], ["P", 0.9692, 0.124, 0.7155], ["O", 0.0592, 0.5275, 0.7158], ["O", 0.0546, 0.076, 0.7547], ["Hf", 0.9653, 0.2367, 0.61], ["O", 0.6215, 0.5414, 0.4519], ["Hf", 0.8741, 0.4458, 0.6955], ["O", 0.8922, 0.6713, 0.8811], ["O", 0.5183, 0.722, 0.6381], ["O", 0.8767, 0.3387, 0.4897], ["O", 0.1462, 0.1808, 0.8461], ["Hf", 0.7656, 0.8144, 0.7214], ["O", 0.573, 0.0178, 0.6033], ["Hf", 0.9282, 0.47, 0.8728], ["O", 0.4177, 0.3339, 0.8785], ["O", 0.8524, 0.9497, 0.4515], ["O", 0.2931, 0.9628, 0.6143], ["O", 0.7684, 0.8515, 0.7843], ["O", 0.2644, 0.3303, 0.9636], ["O", 0.6586, 0.0625, 0.5125], ["O", 0.9674, 0.8152, 0.7123], ["O", 0.9921, 0.4167, 0.6424], ["O", 0.5143, 0.1678, 0.6702], ["Hf", 0.5533, 0.5486, 0.6887], ["O", 0.0431, 0.1498, 0.673], ["O", 0.7286, 0.4869, 0.5473], ["Hf", 0.2371, 0.2659, 0.8996], ["O", 0.835, 0.0385, 0.709], ["O", 0.6575, 0.0177, 0.9776], ["O", 0.5604, 0.8526, 0.4532], ["O", 0.4372, 0.7676, 0.5453], ["O", 0.5412, 0.4052, 0.9714], ["P", 0.206, 0.0083, 0.5752], ["O", 0.6231, 0.2089, 0.938], ["Hf", 0.4233, 0.8225, 0.7573], ["O", 0.1788, 0.8862, 0.5448], ["O", 0.201, 0.6599, 0.6535], ["O", 0.1057, 0.6281, 0.4798], ["O", 0.0796, 0.353, 0.4502], ["O", 0.6523, 0.1473, 0.7776], ["Hf", 0.6058, 0.2461, 0.617], ["O", 0.7478, 0.7477, 0.9767], ["O", 0.4318, 0.1478, 0.4505], ["O", 0.2675, 0.3267, 0.6224], ["Hf", 0.1473, 0.7371, 0.7119], ["O", 0.3662, 0.9209, 0.9756], ["O", 0.4852, 0.9236, 0.809], ["Hf", 0.5636, 0.6067, 0.5766], ["O", 0.6911, 0.2526, 0.4529], ["Hf", 0.5796, 0.4024, 0.9071], ["O", 0.2877, 0.7624, 0.4554], ["Hf", 0.277, 0.3295, 0.5612], ["O", 0.3539, 0.5247, 0.5517], ["O", 0.6649, 0.3928, 0.7167], ["Hf", 0.2302, 0.69, 0.5321], ["O", 0.5771, 0.4565, 0.6263], ["Hf", 0.7368, 0.7549, 0.9072], ["Hf", 0.8015, 0.1254, 0.9119]]}, "structure_after_r2scan": {"lattice_angstrom": [[8.708, 4.354, 0.0], [-4.354, 8.708, 0.0], [0.0, 0.0, 30.548]], "sites_fractional": [["Si", 0.0023, 0.0006, 0.4272], ["Si", 0.2954, 0.0992, 0.4249], ["Si", 0.2091, 0.3998, 0.4227], ["Si", 0.4903, 0.4953, 0.4232], ["Si", 0.4204, 0.8066, 0.425], ["Si", 0.7074, 0.9039, 0.4266], ["Si", 0.5821, 0.1941, 0.4224], ["Si", 0.9069, 0.3133, 0.4361], ["Si", 0.7729, 0.5965, 0.4309], ["Si", 0.1368, 0.6971, 0.4322], ["C", 0.2518, 0.2479, 0.3895], ["C", 0.3536, 0.95, 0.3912], ["C", 0.4519, 0.6519, 0.3905], ["C", 0.5432, 0.3482, 0.3889], ["C", 0.6483, 0.0475, 0.3908], ["C", 0.7483, 0.7487, 0.3931], ["C", 0.8481, 0.4531, 0.396], ["C", 0.9475, 0.155, 0.3954], ["C", 0.0561, 0.8423, 0.3962], ["C", 0.1569, 0.5543, 0.3916], ["Si", 0.0964, 0.201, 0.357], ["Si", 0.2011, 0.8977, 0.3569], ["Si", 0.3019, 0.6024, 0.355], ["Si", 0.3979, 0.2986, 0.3541], ["Si", 0.5006, 0.9995, 0.355], ["Si", 0.6025, 0.7003, 0.3556], ["Si", 0.7013, 0.3994, 0.3572], ["Si", 0.8011, 0.1025, 0.3574], ["Si", 0.9024, 0.796, 0.3583], ["Si", 0.9987, 0.5026, 0.3582], ["C", 0.15, 0.05, 0.3207], ["C", 0.45, 0.15, 0.3207], ["C", 0.35, 0.45, 0.3207], ["C", 0.65, 0.55, 0.3207], ["C", 0.55, 0.85, 0.3207], ["C", 0.85, 0.95, 0.3207], ["C", 0.75, 0.25, 0.3207], ["C", 0.05, 0.35, 0.3207], ["C", 0.95, 0.65, 0.3207], ["C", 0.25, 0.75, 0.3207], ["Si", 0.0, 0.0, 0.2851], ["Si", 0.3, 0.1, 0.2851], ["Si", 0.2, 0.4, 0.2851], ["Si", 0.5, 0.5, 0.2851], ["Si", 0.4, 0.8, 0.2851], ["Si", 0.7, 0.9, 0.2851], ["Si", 0.6, 0.2, 0.2851], ["Si", 0.9, 0.3, 0.2851], ["Si", 0.8, 0.6, 0.2851], ["Si", 0.1, 0.7, 0.2851], ["C", 0.25, 0.25, 0.2494], ["C", 0.35, 0.95, 0.2494], ["C", 0.45, 0.65, 0.2494], ["C", 0.55, 0.35, 0.2494], ["C", 0.65, 0.05, 0.2494], ["C", 0.75, 0.75, 0.2494], ["C", 0.85, 0.45, 0.2494], ["C", 0.95, 0.15, 0.2494], ["C", 0.05, 0.85, 0.2494], ["C", 0.15, 0.55, 0.2494], ["Si", 0.1, 0.2, 0.2138], ["Si", 0.2, 0.9, 0.2138], ["Si", 0.3, 0.6, 0.2138], ["Si", 0.4, 0.3, 0.2138], ["Si", 0.5, 1.0, 0.2138], ["Si", 0.6, 0.7, 0.2138], ["Si", 0.7, 0.4, 0.2138], ["Si", 0.8, 0.1, 0.2138], ["Si", 0.9, 0.8, 0.2138], ["Si", 1.0, 0.5, 0.2138], ["C", 0.15, 0.05, 0.1782], ["C", 0.45, 0.15, 0.1782], ["C", 0.35, 0.45, 0.1782], ["C", 0.65, 0.55, 0.1782], ["C", 0.55, 0.85, 0.1782], ["C", 0.85, 0.95, 0.1782], ["C", 0.75, 0.25, 0.1782], ["C", 0.05, 0.35, 0.1782], ["C", 0.95, 0.65, 0.1782], ["C", 0.25, 0.75, 0.1782], ["Si", 0.0, 0.0, 0.1425], ["Si", 0.3, 0.1, 0.1425], ["Si", 0.2, 0.4, 0.1425], ["Si", 0.5, 0.5, 0.1425], ["Si", 0.4, 0.8, 0.1425], ["Si", 0.7, 0.9, 0.1425], ["Si", 0.6, 0.2, 0.1425], ["Si", 0.9, 0.3, 0.1425], ["Si", 0.8, 0.6, 0.1425], ["Si", 0.1, 0.7, 0.1425], ["C", 0.25, 0.25, 0.1069], ["C", 0.35, 0.95, 0.1069], ["C", 0.45, 0.65, 0.1069], ["C", 0.55, 0.35, 0.1069], ["C", 0.65, 0.05, 0.1069], ["C", 0.75, 0.75, 0.1069], ["C", 0.85, 0.45, 0.1069], ["C", 0.95, 0.15, 0.1069], ["C", 0.05, 0.85, 0.1069], ["C", 0.15, 0.55, 0.1069], ["Si", 0.0993, 0.1986, 0.0675], ["Si", 0.1976, 0.9041, 0.0699], ["Si", 0.2997, 0.6007, 0.074], ["Si", 0.3992, 0.2978, 0.0686], ["Si", 0.4981, 0.0036, 0.0698], ["Si", 0.6001, 0.6994, 0.0745], ["Si", 0.6986, 0.3968, 0.071], ["Si", 0.8021, 0.1014, 0.0698], ["Si", 0.9014, 0.8006, 0.073], ["Si", 0.0002, 0.4983, 0.0724], ["C", 0.1431, 0.049, 0.0271], ["C", 0.4467, 0.15, 0.0274], ["C", 0.3479, 0.4565, 0.0385], ["C", 0.6489, 0.5538, 0.0388], ["C", 0.5501, 0.8441, 0.0396], ["C", 0.8543, 0.9458, 0.0359], ["C", 0.7489, 0.2506, 0.0317], ["C", 0.0492, 0.355, 0.034], ["C", 0.9495, 0.6504, 0.0388], ["C", 0.2512, 0.7483, 0.0396], ["Si", 0.9915, 0.9679, 0.9914], ["Si", 0.2982, 0.0738, 0.9876], ["Si", 0.2001, 0.4215, 0.0011], ["Si", 0.4933, 0.5174, 0.0056], ["Si", 0.4014, 0.792, 0.0056], ["Si", 0.6997, 0.8907, 0.0077], ["Si", 0.6081, 0.1823, 0.9921], ["Si", 0.897, 0.3209, 0.998], ["Si", 0.7991, 0.6018, 0.0064], ["Si", 0.1042, 0.6955, 0.0061], ["O", 0.7098, 0.9502, 0.8826], ["O", 0.664, 0.6132, 0.9018], ["Hf", 0.4752, 0.9322, 0.6523], ["O", 0.9306, 0.2199, 0.958], ["O", 0.2753, 0.7293, 0.7657], ["Hf", 0.9345, 0.5326, 0.5245], ["O", 0.4493, 0.6559, 0.9783], ["O", 0.5226, 0.3001, 0.555], ["O", 0.874, 0.1187, 0.8452], ["Hf", 0.6849, 0.19, 0.7133], ["O", 0.5843, 0.7012, 0.7364], ["O", 0.0974, 0.4098, 0.8983], ["O", 0.791, 0.6334, 0.6871], ["O", 0.0767, 0.0745, 0.5889], ["O", 0.9054, 0.9721, 0.9431], ["O", 0.0626, 0.8227, 0.976], ["Hf", 0.5906, 0.9252, 0.546], ["O", 0.8422, 0.4714, 0.9753], ["Hf", 0.6975, 0.274, 0.5181], ["O", 0.3342, 0.8905, 0.7008], ["O", 0.6122, 0.949, 0.7044], ["O", 0.1518, 0.0502, 0.4509], ["O", 0.787, 0.3466, 0.8868], ["O", 0.9209, 0.2719, 0.733], ["O", 0.077, 0.3502, 0.5572], ["O", 0.97, 0.4053, 0.8138], ["O", 0.0734, 0.6311, 0.5609], ["O", 0.8555, 0.6403, 0.4736], ["Hf", 0.0143, 0.2096, 0.8075], ["O", 0.7961, 0.2305, 0.574], ["O", 0.1464, 0.5634, 0.9778], ["O", 0.2602, 0.1028, 0.9364], ["O", 0.3861, 0.4854, 0.6997], ["O", 0.3501, 0.4471, 0.4507], ["Hf", 0.214, 0.4748, 0.6654], ["O", 0.7049, 0.7734, 0.5629], ["O", 0.7952, 0.2677, 0.6541], ["O", 0.2941, 0.1278, 0.5481], ["Hf", 0.6928, 0.9982, 0.8154], ["P", 0.9858, 0.1343, 0.7136], ["O", 0.0756, 0.5349, 0.7146], ["O", 0.0716, 0.0868, 0.7527], ["Hf", 0.9762, 0.2467, 0.6075], ["O", 0.6236, 0.5384, 0.4523], ["Hf", 0.8903, 0.456, 0.6934], ["O", 0.9307, 0.6866, 0.8808], ["O", 0.533, 0.7337, 0.6379], ["O", 0.8797, 0.3517, 0.4901], ["O", 0.1702, 0.1932, 0.844], ["Hf", 0.7829, 0.8242, 0.7194], ["O", 0.5821, 0.0296, 0.6016], ["Hf", 0.9393, 0.4811, 0.8715], ["O", 0.4328, 0.3567, 0.8822], ["O", 0.8543, 0.9504, 0.451], ["O", 0.3032, 0.971, 0.6133], ["O", 0.7877, 0.8589, 0.7823], ["O", 0.2631, 0.3285, 0.9647], ["O", 0.6631, 0.0756, 0.5107], ["O", 0.9856, 0.8228, 0.7124], ["O", 0.0091, 0.4236, 0.641], ["O", 0.5299, 0.1786, 0.6696], ["Hf", 0.5685, 0.5575, 0.6878], ["O", 0.0596, 0.1618, 0.6713], ["O", 0.7383, 0.503, 0.5475], ["Hf", 0.2526, 0.2744, 0.8996], ["O", 0.8528, 0.0467, 0.7066], ["O", 0.6539, 0.0181, 0.9779], ["O", 0.5613, 0.854, 0.4533], ["O", 0.4436, 0.7786, 0.5451], ["O", 0.5426, 0.4025, 0.9721], ["P", 0.2159, 0.0163, 0.5742], ["O", 0.6374, 0.2147, 0.938], ["Hf", 0.4417, 0.8325, 0.7554], ["O", 0.1874, 0.8946, 0.5438], ["O", 0.2202, 0.6656, 0.6527], ["O", 0.1055, 0.6289, 0.4803], ["O", 0.0754, 0.3514, 0.4488], ["O", 0.6753, 0.1568, 0.7763], ["Hf", 0.6159, 0.2581, 0.6156], ["O", 0.7525, 0.7475, 0.9779], ["O", 0.4395, 0.1498, 0.45], ["O", 0.2874, 0.3371, 0.6205], ["Hf", 0.165, 0.7444, 0.7111], ["O", 0.3631, 0.9205, 0.9763], ["O", 0.5057, 0.9337, 0.8066], ["Hf", 0.5733, 0.6201, 0.5758], ["O", 0.713, 0.25, 0.4496], ["Hf", 0.6014, 0.4157, 0.9095], ["O", 0.288, 0.7622, 0.4558], ["Hf", 0.2912, 0.3388, 0.5592], ["O", 0.3635, 0.5354, 0.5506], ["O", 0.6821, 0.4032, 0.7154], ["Hf", 0.2375, 0.698, 0.5311], ["O", 0.5897, 0.4678, 0.6254], ["Hf", 0.783, 0.7764, 0.909], ["Hf", 0.8121, 0.1312, 0.9101]]}, "definitions": "The barrier for holes is the channel's valence edge less the insulator's, and that for electrons is the insulator's conduction edge less the channel's. By our own rule, the glass's valence edge passes over one filled level for every 20 anions, which in oxides usually puts it 0.2 to 0.7 eV under the highest, and with nitrogen can put it further. Its conduction edge passes over up to as many empty levels that are spread over fewer than ten atoms.", "run_times": ["r²SCAN and HSE06 on the channel's crystal in our DFT code (8 atoms): 9 s on 16 vCPUs (AMD EPYC).", "melt, quench and vibrations of the glass with PET-MAD, 6 runs (110 atoms): 2,249 to 2,726 s each on 4 vCPUs (AMD EPYC).", "r²SCAN relaxation of the glass in our DFT code, 6 runs (110 atoms): 255 to 842 s each on 16 vCPUs (AMD EPYC).", "levels of the glass in our DFT code, once with HSE06 and twice with dielectric-dependent PBE0, 6 runs (110 atoms): 584 to 987 s each on 16 vCPUs (AMD EPYC, Intel Xeon).", "melt and quench of the insulator on the channel with PET-MAD, 10 runs (226 atoms): 1,140 to 4,640 s each on 16 vCPUs (AMD EPYC).", "r²SCAN relaxation of the stack in our DFT code, 10 runs (226 atoms): 101 to 424 s each on 16 vCPUs (AMD EPYC, Intel Xeon)."]}